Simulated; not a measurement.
{"fragment": "Cl", "formula": "Cl", "covered_by": "F*, 18 in the cell, or 14.5 a nm²", "face": "tetragonal MoSi₂(112)", "about": "Part of a network of reactions for the thermal atomic layer deposition of MoSi2 on itself. The slab was cut from the crystal at rev-vdW-DF2's lattice (a = 3.215, c = 7.867 Å), and is 8.3 Å thick, with its lowest 57% of atoms held and Si outermost. In rev-vdW-DF2 it had the lowest surface energy of 19 endings of 9 low-index faces that aren't polar, each in its smallest cell, at chemical potentials midway between those of the film's equilibria with its two neighbouring solids. In rev-vdW-DF2's tests of this slab with Cl, CO and an adatom, a finer k-mesh than the energies' moved an energy of adsorption by up to 0.02 eV (1.8%), a wider cell (where the site was the same) by 0.03 eV (2.3%), and more held layers by 0.09 eV (7.4%), where the percentages are of those energies' mean size. Its outer atoms shift off their symmetric places, in patterns that lie within 0.02 eV a cell of one another. The film is taken to be this form of the crystal, though it may grow in another, or be amorphous.", "method": "Plane-wave PAW DFT in our DFT code. rev-vdW-DF2 made the structures and vibrations, from starts that learned potentials proposed, and r²SCAN+rVV10, optB88-vdW and RPBE are single points on those structures. optB88-vdW is close kin to rev-vdW-DF2, so their agreement shows little. RPBE has no dispersion, so it binds large fragments too weakly, to the slab and to each other. A star marks what is adsorbed. Energies are electronic, with no zero-point energy unless they say so. PET-MAD ran with D3 dispersion. The slab is Mo24Si60, with its lowest 48 atoms held, in a cell of 1.24 nm² by 25 Å, with a dipole correction. Its k-mesh is 2×2 shifted for structures and 3×3 for energies, which are extrapolated from a Gaussian smearing of 0.2 eV. Each energy had a search for lower electronic states. rev-vdW-DF2's also tested for a magnet, and the other methods have spin only where it found one. In a bond or a structure the slab's atoms are marked (s) and the layer's (l), and z is from the slab's highest atom under the layer alone. Atoms count as bonded within 1.22 times the sum of their covalent radii plus 0.1 Å, and hollows of different stacking aren't told apart. Wavenumbers are with the slab held still, so by the reduced mass the stretch of a bond to one of its atoms is too low, by up to about half where that atom is much the lighter. The layer is held still too, so the stretch of a heavy atom's bond to one of its light atoms can be several times too low. The layer's copies are spectators, and whatever the equation names is added to them. Every structure has that same count, which stay whole on the slab but are arranged anew, and its energy is taken against the layer alone, as its own search arranged it, which needn't be the lowest way. What is added can squeeze the spectators into the rest of a small cell, which can cost more than on a wide face at this coverage. Only a metal atom that is added, bare or in a complex, may bond to spectators, and not if one of its ligands is their like. Any other bond to one counts as another species, and so as another step. Whether such a layer would form, or last at a process's temperature, isn't tested here.", "the_layer_alone_in_rev-vdW-DF2": {"copies_by_their_bonds": {"F to 1 Si": 13, "F to 1 Mo and 1 Si": 3, "F to 2 Si": 2}, "it_rebuilds_the_face": "It moves atoms of the slab by up to about 1.5 Å."}, "known_errors": ["Against 9 binding energies of H, O and small molecules on Ru, Rh and Ir, derived from measurements, the mean absolute error was 0.33 eV (29% of the mean size) in rev-vdW-DF2, 0.49 (43%) in r²SCAN+rVV10, 0.33 (29%) in optB88-vdW and 0.29 (25%) in RPBE. In rev-vdW-DF2, all of them were too strong. RPBE's error is mostly that of NH₃ and two alkanes, which it binds too weakly or not at all. In rev-vdW-DF2, 7 differences between them of over 0.2 eV (0.61 on average) were 25% off, and 100% had the right sign. So rev-vdW-DF2 missed our pass mark (0.2 eV and 25%, with differences under 50% off and 85% right in sign). Trends between faces are barely tested. No measured case had a halogen, a precursor or a large ligand, or was on Mo or a compound.", "That check is of clean faces. Among spectators only two values were checked, water's binding among O on Ru and CO's barrier to burning among O on Rh (with 0.44 of a layer, against the measured 0.5), and the mean absolute error was 0.18 eV (20% of the mean size) in rev-vdW-DF2, 0.33 (37%) in r²SCAN+rVV10, 0.18 (21%) in optB88-vdW and 0.27 (30%) in RPBE. These are too few for a pass.", "A lower arrangement may exist. A fragment that is no step's reactant has seldom had such a start.", "Of 161 random states and tops on covered faces, a search twice as long from another seed found one lower by over 0.1 eV for 29 (18%), by 1.12 eV at most, and only a higher one for 25. It found one for 1 of the 2 that had none.", "In 14 random cases with no spin in the narrower cells, VASP's r²SCAN+rVV10 gave the saddles' heights over their two ends within 0.008 eV of this program's on average (1.0% of their mean size), and 0.04 eV at worst."], "search": "The learned potential PET-MAD relaxed 124 starts, and then 64 changes to the lowest. Some were set aside, as one of the slab's atoms left its site (37 starts). Another learned potential relaxed the lowest again. DFT relaxed 2 of the proposed structures.", "reaction": "Cl(g) → Cl*", "its_energy_eV": {"covered": {"rev-vdW-DF2": -3.02, "r²SCAN+rVV10": -3.25, "optB88-vdW": -3.07, "RPBE": -2.32, "range": "0.93 eV, 32% of their mean size (0.23 eV without RPBE)", "signs": "agree"}, "clean": {"rev-vdW-DF2": -3.78, "r²SCAN+rVV10": -3.88, "optB88-vdW": -3.77, "RPBE": -3.45}}, "rise_from_the_clean_face_eV": {"rev-vdW-DF2": 0.76, "r²SCAN+rVV10": 0.62, "optB88-vdW": 0.7, "RPBE": 1.13, "range": "0.51 eV, 64% of their mean size (0.14 eV without RPBE)", "signs": "agree"}, "in_rev-vdW-DF2": {"bonded": "Cl to 1 Si", "bonded_on_the_clean_face": "Cl to 1 Si", "bonds_to_the_slab_Å": {"Cl1–Si(s)": [2.05]}, "bader_charge_e": -0.65, "work_function_eV": {"the_layer_alone": 6.87, "with_it": 6.59}, "to_the_nearest_spectators_Å": ["Cl1–F(l) 3.04", "Cl1–F(l) 3.10", "Cl1–F(l) 3.13"], "structure_Å": "Cl1 0.00 0.00 1.47; Si(s) 0.07 0.25 -0.56; F(l) -2.60 1.55 1.18; F(l) 0.57 -2.93 0.64; F(l) -0.12 3.06 0.83"}, "notes_on_the_results": {"doubts": ["Cl*, with the layer, moves an atom of the slab by about 1.48 Å, so it doesn't simply lie on the face as that was cut."]}, "run_times": ["a search for a fragment's layers with the learned potential PET-MAD (113 atoms): 2,383 s on 16 vCPUs (AMD EPYC).", "anneals by molecular dynamics, and relaxations with a learned potential, and not DFT (102 atoms): 85 s on one shared H100.", "relaxations with a learned potential, and not DFT, 2 runs (102 to 103 atoms): 2 to 3 s each on one shared H100.", "rev-vdW-DF2 relaxation of a slab in our DFT code, 7 runs (102 to 103 atoms): 80 to 254 s each on 16 vCPUs (AMD EPYC, Intel Xeon).", "rev-vdW-DF2 single point on a slab in our DFT code, with a search for lower electronic states, 3 runs (102 to 103 atoms): 19 to 400 s each on 16 vCPUs (AMD EPYC).", "a search for a fragment's poses with the learned potential PET-MAD (85 atoms): 50 s on 16 vCPUs (AMD EPYC).", "a search for a fragment's poses among spectators with the learned potential PET-MAD (103 atoms): 849 s on 16 vCPUs (Intel Xeon).", "r²SCAN+rVV10 single point on a slab in our DFT code, with a search for lower electronic states, 2 runs (102 to 103 atoms): 132 to 355 s each on 16 vCPUs (AMD EPYC, Intel Xeon).", "optB88-vdW single point on a slab in our DFT code, with a search for lower electronic states, 2 runs (102 to 103 atoms): 37 to 39 s each on 16 vCPUs (AMD EPYC).", "RPBE single point on a slab in our DFT code, with a search for lower electronic states, 2 runs (102 to 103 atoms): 23 to 35 s each on 16 vCPUs (AMD EPYC).", "rev-vdW-DF2 force constants of an adsorbate by finite differences in our DFT code (103 atoms): 278 s on 16 vCPUs (Intel Xeon)."]}